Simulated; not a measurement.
{"formula": "NbV2Si", "space_group": "Cmcm", "property": "optical response and colour of a metal", "method": {"name": "r²SCAN", "program": "dft", "known_error": "In our tests on 21 metals, its reflectance near 633 nm missed the measured one by 4 percentage points in the median, but by 19 to 28 in copper, TiN and AuAl₂, and in an earlier test by 38 in VN."}, "notes": ["The spectrum is that of independent particles, without local fields or spin–orbit coupling. The free electrons' damping isn't calculated, but taken as 0.1 eV. The transitions between bands are smeared by 0.1 eV, and their lifetimes, which would smooth peaks and dips, are left out.", "A reflectance is a flat surface's at normal incidence, and the colour is that of its mirror reflection in daylight. They and ε are means over polarisations. The film is free-standing and has that mean ε, and the sunlight is AM1.5G. The sphere is far smaller than the wavelength, and a value for a range is a mean over photon energy. The dip is the lowest clear local minimum from 390 to 750 nm, and its place is only rough.", "The lowest plasmon is taken as the first energy at which ε₁ rises through zero with an ε₂ under 2, or under 5 if that zero is sharp. The strongest peak of energy loss can lie far higher. Over 8 eV ε₁ often grazes zero, so the plasmon can be many eV wide, and another zero could have counted. Its energy hasn't been tested against measurement."], "values": {"unscreened_plasma_energy_of_free_electrons_eV": 3.38, "least_unscreened_plasma_energy_over_polarisations_eV": 3.29, "polarisation_of_plasmon_and_onset": "none, as they are those of the mean ε", "lowest_plasmon_eV": 20.36, "interband_onset_eV": null, "reflectance_percent": {"450 nm": 51, "550 nm": 53, "633 nm": 55, "650 nm": 55}, "permittivity_at_633_nm": {"ε1": 4.0, "ε2": 25}, "dip_in_reflectance": {"wavelength_nm": 460, "reflectance_percent": 51}, "interband_ε2": {"0.5 eV": 56, "0.75 eV": 51, "1 eV": 41, "1.25 eV": 35, "1.5 eV": 27, "2 eV": 25, "3 eV": 20, "5 eV": 9.0}, "colour_CIELAB": {"L*": 78, "a*": 0, "b*": 2, "C*": 2}, "sunlight_absorbed_by_an_opaque_piece_percent": 43, "daylight_through_a_10_nm_film_percent": 19, "width_of_hyperbolic_range_eV": 0.0, "absorption_of_a_small_sphere_in_water_um2_per_um3": {"400 to 700 nm": 11, "700 to 1350 nm": 4.3}, "mean_interband_ε2_from_800_to_2500_nm": 41}, "structure": {"cell": {"a": 3.306, "b": 9.382, "c": 7.526}, "sites": [["Nb", "4c", 0, 0.0394, 0.25], ["V", "8f", 0, 0.3543, 0.0504], ["Si", "4c", 0, 0.7548, 0.25]], "relaxed_in": "r²SCAN", "starting_structure": "a calculated one from the Alexandria database"}, "ground_state": {"method": "r²SCAN", "program": "dft", "energy_above_hull_meV_per_atom": 97, "magnetic_order": "none"}, "notes_on_the_results": {"notes": ["The free electrons' plasma energy is 3.38 eV (3.5 along a, 3.3 along b and 3.3 along c). The mean ε₁ first rises through zero at 0.55 eV, but with an ε₂ of 61 that is too damped to count as a plasmon. The lowest zero that is sharp, or has little loss, is the plasmon at 20.36 eV.", "The mean ε₂ of the transitions between bands is already over 1 at 0.3 eV, the lowest energy that is looked at, so no onset is given. A clear window, in which it stays under 1 just above the plasmon, is looked for only where the plasmon lies under 5 eV.", "At 633 nm, depending on the polarisation, it reflects 54% along a, 54% along b and 57% along c, a contrast of 3 points.", "The absorption of a small sphere of it in water has no strong, clear peak between 0.5 and 5 eV, but rises to 58 μm² per μm³ by 5 eV. The sphere's plasmon needs ε₁ near −3.5 and a small ε₂.", "From 0.81 eV to 1.51 eV, ε₁ is negative for one polarisation and positive for another, and that is the widest of several such stretches. But to count as hyperbolic it has to be larger in size than ε₂ in both, and no such range is 0.05 eV wide. Within that stretch it comes nearest at 0.92 eV, where ε is 8.6 + 41i along a, −2.2 + 49i along b and 6.1 + 42i along c."]}, "run_times": {"this_property": ["r²SCAN single point with independent-particle optics (8 atoms, 600 k-points, 300-point k-mesh for the optics, 111 bands, k·p interpolation between the k-points): 3.4 min on 4 vCPUs (Intel Xeon)."]}}